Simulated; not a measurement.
{"formula": "CsKAu2Te2", "space_group": "P-3m1", "property": "optical response and colour of a metal", "method": {"name": "r²SCAN+rVV10", "program": "dft", "known_error": "In our tests on 21 metals, its reflectance near 633 nm missed the measured one by 4 percentage points in the median, but by 19 to 28 in copper, TiN and AuAl₂, and in an earlier test by 38 in VN."}, "notes": ["The spectrum is that of independent particles, without local fields or spin–orbit coupling. The free electrons' damping isn't calculated, but taken as 0.1 eV. The transitions between bands are smeared by 0.1 eV, and their lifetimes, which would smooth peaks and dips, are left out.", "A reflectance is a flat surface's at normal incidence, and the colour is that of its mirror reflection in daylight. They and ε are means over polarisations. The film is free-standing and has that mean ε, and the sunlight is AM1.5G. The sphere is far smaller than the wavelength, and a value for a range is a mean over photon energy. The dip is the lowest clear local minimum from 390 to 750 nm, and its place is only rough.", "r²SCAN+rVV10 puts the filled d bands of Au too high, so any transitions from them begin too low, in a true metal by some tenths of an eV."], "caution": "Some of these results are doubtful; see the notes after them.", "values": {"unscreened_plasma_energy_of_free_electrons_eV": null, "polarisation_of_plasmon_and_onset": "none, as they are those of the mean ε", "lowest_plasmon_eV": null, "interband_onset_eV": null, "reflectance_percent": {"450 nm": 27, "550 nm": 23, "633 nm": 23, "650 nm": 23}, "permittivity_at_633_nm": {"ε1": 6.3, "ε2": 3.5}, "dip_in_reflectance": {"wavelength_nm": 670, "reflectance_percent": 23}, "interband_ε2": {"0.5 eV": 14, "0.75 eV": 7.8, "1 eV": 5.7, "1.25 eV": 4.5, "1.5 eV": 3.9, "2 eV": 3.4, "3 eV": 5.9, "5 eV": 4.2}, "colour_CIELAB": {"L*": 56, "a*": 1, "b*": -5, "C*": 6}, "sunlight_absorbed_by_an_opaque_piece_percent": 74, "daylight_through_a_10_nm_film_percent": 66, "width_of_hyperbolic_range_eV": 0.0, "absorption_of_a_small_sphere_in_water_um2_per_um3": {"400 to 700 nm": 6.4, "700 to 1350 nm": 4.8}, "mean_interband_ε2_from_800_to_2500_nm": 6.5}, "structure": {"cell": {"a": 4.711, "c": 10.295}, "sites": [["Cs", "1a", 0, 0, 0], ["K", "1b", 0, 0, 0.5], ["Au", "2d", "1/3", "2/3", 0.2714], ["Te", "2d", "1/3", "2/3", 0.7301]], "relaxed_in": "r²SCAN+rVV10", "starting_structure": "a calculated one from the Alexandria database"}, "ground_state": {"method": "r²SCAN+rVV10", "program": "dft", "energy_above_hull_meV_per_atom": 12, "magnetic_order": "none"}, "notes_on_the_results": {"notes": ["In this method it is a semimetal, whose few free carriers depend on how the Fermi level is smeared. Their plasma energy comes out about 0.7 eV (0.8 across c and 0.1 along c), which is too rough to count as a value, and the plasmon gets none either.", "Up to 8 eV, the mean ε₂ of the transitions between bands has a local peak of 8.7 at 3.4 eV. It is already over 1 at 0.3 eV, the lowest energy that is looked at, so no onset is given.", "At 633 nm, by axis, ε is 6.8 + 5.2i across c and 5.3 + 0.02i along c. Depending on the polarisation, it reflects 27% across c and 16% along c, a contrast of 11 points.", "The absorption of a small sphere of it in water has no strong, clear peak between 0.5 and 5 eV, but rises to 69 μm² per μm³ by 5 eV. The sphere's plasmon needs ε₁ near −3.5 and a small ε₂.", "From 4.28 eV to 5.74 eV, ε₁ is negative for one polarisation and positive for another, and that is the widest of several such stretches. But to count as hyperbolic it has to be larger in size than ε₂ in both, and no such range is 0.05 eV wide. Within that stretch it comes nearest at 4.96 eV, where ε is −1.7 + 5.0i across c and 5.3 + 2.8i along c.", "The remaining notes are on the crystal's structure and ground state.", "The ground state's bands, in r²SCAN+rVV10, touch or overlap only slightly, and that functional can close a real gap."]}, "run_times": {"this_property": ["r²SCAN+rVV10 single point with independent-particle optics (6 atoms, 405 k-points, 98 bands, k·p interpolation between the k-points): 1.8 min on 4 vCPUs (Intel Xeon)."]}}